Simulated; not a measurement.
{"formula": "Y2FeCo", "space_group": "R3m", "property": "relaxed structure and formation energy", "method": {"name": "r²SCAN+rVV10", "program": "dft", "known_error": "On layered crystals in our tests, it missed measured formation enthalpies by 0.08 eV per atom and volumes by 1.9% on average. Its competing phases and elements may have used one too. Put on one zero, their energies agreed within 0.13 meV per atom in nine of ten, but about one magnetic run in fifty ended in another state."}, "notes": ["A learned potential took the relaxation's first steps, and DFT finished it. No distortion of lower symmetry was looked for, except any that an order of spins or orbitals brings, so the crystal may be unstable against one.", "The hull is built from a list of measured and predicted phases of these elements, in the same method. Most of those were relaxed by a learned potential and then loosely by DFT, which in a few left the potential's cell as it was.", "In our tests the cohesive energies of 22 transition metals missed by 0.4 eV per atom on average, and a compound carries its elements' errors in proportion.", "The states at the Fermi level are averaged over about 0.1 eV.", "A label such as Y1 counts that element's sites, in the structure's order.", "Our list of phases has no other structure of this formula, so none was compared.", "r²SCAN puts the magnetic metals Cr, Fe and Co too low in energy beside many of their compounds, so one that has been made can seem unstable, most of all where that element is among its competing phases. In our tests, the formation energies of CoSb, Co₂P, Zr₂Co, HfCo₂, FeGe, FeSi and Cr₃Si lay about 0.1 to 0.2 eV per atom above measured ones, but those of Pt's alloys with Cr or Fe (CrPt₃, FePt, FePt₃ and Fe₃Pt) lay about as far below.", "r²SCAN+rVV10 can give a metal moments that are too large, or that the real one lacks, and can choose the wrong order."], "structure": {"cell": {"a": 3.842, "c": 21.057}, "sites": [["Y", "3a", 0, 0, 0], ["Y", "3a", 0, 0, 0.1817], ["Fe", "3a", 0, 0, 0.4228], ["Co", "3a", 0, 0, 0.7593]], "relaxed_in": "r²SCAN+rVV10", "before_relaxation": {"source": "a calculated one from the Alexandria database", "space_group": "R3m", "cell": {"a": 3.882, "c": 20.936}, "sites": [["Y", "3a", 0, 0, 0], ["Y", "3a", 0, 0, 0.1797], ["Fe", "3a", 0, 0, 0.4208], ["Co", "3a", 0, 0, 0.7593]]}}, "values": {"formation_energy_eV_per_atom": -0.009, "energy_above_hull_meV_per_atom": 100, "cohesive_energy_eV_per_atom": 4.66, "band_gap_eV": 0.0, "states_at_fermi_level_per_eV_per_atom": 0.4, "unenhanced_sommerfeld_coefficient_mJ_per_K2_per_mol_of_atoms": 0.95, "density_g_per_cm3": 5.41, "volume_Å3_per_atom": 22.43, "magnetic_order": "antiferromagnetic", "kind_of_order_is_decided_in_this_method": true, "net_moment_μB_per_formula_unit": 0.0, "dimensions_of_bonding": 2, "is_polar": true, "nearest_neighbours_Å": {"Fe–Co": 2.22, "Y–Co": 2.91, "Y–Fe": 2.91}, "neighbours": {"Y1": "3 Fe at 2.91 Å and 3 Co at 2.95 Å", "Y2": "3 Co at 2.91 Å and 3 Fe at 2.95 Å", "Fe": "3 Co at 2.22 Å and 6 Y (3 at 2.91 and 3 at 2.95 Å)", "Co": "3 Fe at 2.22 Å and 6 Y (3 at 2.91 and 3 at 2.95 Å)"}, "shortest_distances_of_other_pairs_Å": {"Y–Y": 3.83, "Fe–Fe": 3.84, "Co–Co": 3.84}, "lowest_mixture_of_other_formulas": [{"formula": "FeCo", "space_group": "Pm-3m", "share_of_atoms": 0.5, "formation_energy_eV_per_atom": -0.218, "structure_is_from": "the Materials Project"}, {"formula": "Y", "share_of_atoms": 0.5}], "energy_above_that_mixture_meV_per_atom": 100}, "notes_on_the_results": {"notes": ["The strongest bonds, judged by their lengths, form layers, and the shortest contact between those is Y–Y at 3.89 Å.", "The formation energy is relative to hcp Y (ferromagnetic in r²SCAN+rVV10, unlike the real metal; the moments lower it by about 40 meV per atom), ferromagnetic bcc Fe and ferromagnetic fcc Co (lower in r²SCAN+rVV10 than its usual form).", "The relaxed crystal is itself among the listed phases, one from Alexandria."]}, "run_times": {"relaxation_and_ground_state": ["The learned potential PET-OMat, first guess at the structure, which DFT may not use (4 atoms): 11 s on 4 vCPUs (AMD EPYC).", "r²SCAN+rVV10 single point, 7 runs: from 8 s (4 atoms, 392 k-points, light settings) to 24 s (4 atoms, 392 k-points, spin-polarised, light settings) on 4 vCPUs (AMD EPYC), summing to 1.9 min.", "r²SCAN+rVV10 single point, 4 runs (8 atoms, spin-polarised): from 16 s (675 k-points) to 24 s (196 k-points, light settings) on 16 vCPUs (AMD EPYC), summing to 80 s.", "r²SCAN+rVV10 relaxation, 4 runs (spin-polarised): from 16 s (4 atoms, 500 k-points, 6 steps) to 66 s (4 atoms, 2,916 k-points, 6 steps) on 16 vCPUs (AMD EPYC), summing to 2.3 min.", "r²SCAN+rVV10 single point, 3 runs (spin-polarised, light settings): from 26 s to 58 s (both of those: 4 atoms, 392 k-points) on 4 vCPUs (AMD EPYC), summing to 1.9 min.", "r²SCAN+rVV10 single point, 4 runs (spin-polarised, light settings): from 28 s (8 atoms, 196 k-points) to 2.0 min (16 atoms, 128 k-points) on 16 vCPUs (AMD EPYC), summing to 5.0 min.", "r²SCAN+rVV10 single point with band energies (8 atoms, 675 k-points, bands at 140 k-points, spin-polarised): 27 s on 16 vCPUs (AMD EPYC).", "Together these used 2.7 vCPU-hours."]}}